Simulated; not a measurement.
{"formula": "Rb4PtO4", "space_group": "C2/m", "property": "magnetic ground state among collinear orders", "method": {"name": "r²SCAN", "program": "dft", "known_error": "On insulators without a U in our tests, it told rightly whether a magnet has a net moment or is an antiferromagnet in 124 of 135, missed measured ordered moments by 0.4 μB on average, and gave an order to 9 of 22 that really have none. Its competing phases and elements may have used any of our builds. Put on one zero, their energies agreed within 0.13 meV per atom in nine of ten, but about one magnetic run in fifty ended in another state."}, "notes": ["The moments are spins alone, and a site's is that within a sphere whose radius is about 0.4 of its atom's shortest bond.", "The values with spin–orbit coupling rest on a further run, with no atom moved and the spins started along c. All the others leave it out.", "The magnetic orders were compared without spin–orbit coupling, which is strong on Pt, and can change which is lowest."], "caution": "Some of these results are doubtful; see the notes after them.", "values": {"magnetic_order": "antiferromagnetic", "kind_of_order_is_decided_in_this_method": true, "net_moment_μB_per_formula_unit": 0.0, "site_moments_μB": {"Pt": [0.66, -0.66], "O": [0.35, -0.35, 0.12, -0.12]}, "with_spin_orbit": {"sizes_of_spin_moments_μB": {"Pt": 0.59, "O": {"from": 0.11, "to": 0.32}}}, "without_it_on_the_same_k_points": {"sizes_of_spin_moments_μB": {"Pt": 0.66, "O": {"from": 0.12, "to": 0.35}}}, "list_of_orders_from_another_structure_or_filling": [{"order": "parallel spins", "energy_meV_per_magnetic_atom": 0}, {"order": "the ground state's order (spins opposed in half of the Pt–Pt pairs at 5.79 Å and none at 6.33 Å)", "energy_meV_per_magnetic_atom": 0.7}, {"order": "spins opposed in half of the Pt–Pt pairs at 5.79 Å and all at 6.33 Å", "energy_meV_per_magnetic_atom": 0.7}, {"order": "spins opposed in all of the Pt–Pt pairs at 5.79 Å and all at 6.33 Å", "energy_meV_per_magnetic_atom": 1.4}]}, "structure": {"cell": {"a": 9.592, "b": 6.523, "c": 6.347, "beta": 105.81}, "sites": [["Rb", "4i", 0.189, 0, 0.5912], ["Rb", "4i", 0.3769, 0, 0.1451], ["Pt", "2a", 0, 0, 0], ["O", "8j", 0.1062, 0.21, 0.196]], "relaxed_in": "r²SCAN", "starting_structure": "a calculated one, made by putting other elements into a structure from the Materials Project or the Crystallography Open Database and relaxing it with the learned potential PET-OMat"}, "ground_state": {"method": "r²SCAN", "program": "dft", "energy_above_hull_meV_per_atom": 0}, "notes_on_the_results": {"notes": ["By their coarse meshes of k-points, the list's energies can be several meV off.", "The runs in the list of orders had another structure, spin state or filling of the orbitals than the ground state, so their energies don't measure the coupling of its spins.", "Learned potentials relaxed some other structures of this formula and put them higher, and DFT didn't calculate them, so one may still be lower.", "Spins are opposed in half of the Pt–Pt pairs at 5.80 Å and in none at 6.35 Å. The spins form alternating (110) layers, 5.3 Å apart.", "This is the lowest state found from seven collinear starts. The list's distances and energies, per Pt, are from rougher runs with fewer k-points, on the structure to which parallel spins first relaxed. With the two compared states relaxed and with the full k-points, this state lies 2.3 meV per Pt below parallel spins. The list leaves out further states, from +1.7 up. In the list, the states at 0 and +1.4 are metals.", "Parallel spins gain 42 meV per Pt by a distortion that changes the crystal's symmetry, to which an opposed order led, and the comparison allows for that.", "In its magnetic order, a distortion strains the crystal by up to 0.5% and shifts atoms by up to 0.04 Å, which is averaged out in the structure that is given. Before that averaging, Pt has 4 O (2 at 1.89 and 2 at 1.99 Å).", "Without a U, the gap in r²SCAN of a compound with moments on an open d shell can be several times too narrow."]}}